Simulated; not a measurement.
{"formula": "Rb2Ag2ThSe4", "space_group": "C2/m", "property": "orbital make-up of the electronic states", "method": {"name": "r²SCAN+rVV10, with Löwdin's projections of the states", "program": "our DFT code", "known_error": "In our tests on 61 crystals, our DFT code and VASP agreed within 0.05 eV on a centre and 1 point on a share nine times in ten, but another choice of orbitals often changes a share by 10 to 60% of itself, and typically moves a centre by 0.1 eV, or by 0.3 for an early metal's d and 0.7 for a metal's p."}, "notes": ["Our DFT code projects the states on free atoms' orbitals, made orthogonal by Löwdin's method, and our own script averages over energy, so counts and shares are approximate.", "A shell's centre is the mean energy of the middle 80% of its filled states, over all its element's atoms, and its marks are the means around their 10% and 90% points. Its count includes its share of the bonds, so a formally empty shell has one too.", "Energies are from the valence-band top, and states are counted down to −12 eV, or −17 for Rb 4p, Th 6d and Se 4p. A shell may have gaps between its marks, so its centre is a mean and needn't be a level. Weight in a distant band can pull a mark far out, and the centre too.", "The shares of the highest filled and the lowest empty state are means over any states that are degenerate with them. Those within 0.3 eV can differ, since a flatter band nearby can outweigh that state.", "In reality the 5f states of Th are much changed by spin–orbit coupling and by correlation, which are left out, so their figures are only a rough guide.", "The rest of the states lies in shells that aren't named, such as most elements' outer s, or in no orbital, as between the atoms. Most metals' empty p shells aren't projected on, so their neighbours' counts and shares take in part of that weight.", "The d shell of Th is wide enough to take in part of the neighbours' states, so its weight in the filled states can be too high.", "The f shell of Th is empty in the free atom, so its count is mixed in from other states, and its weight in the filled states depends much on the projection.", "r²SCAN puts the empty f levels of Th too low, so their share of the lowest empty states can be too high.", "These states are calculated without spin–orbit coupling, which would split Rb 4p, Se 4p, Th 5f and Th 6d.", "The remaining notes are on the crystal's structure and ground state.", "r²SCAN+rVV10 puts Cu's and Ag's filled d levels too high, so such a compound's gap is typically 0.6 to 1.1 eV too narrow, and can close."], "structure": {"cell": {"a": 15.589, "b": 4.306, "c": 8.142, "beta": 109.79}, "sites": [["Rb", "4i", 0.1356, 0, 0.5705], ["Ag", "4i", 0.3167, 0, 0.0127], ["Th", "2a", 0, 0, 0], ["Se", "4i", 0.1954, 0, 0.195], ["Se", "4i", 0.4869, 0, 0.238]], "relaxed_in": "r²SCAN+rVV10", "starting_structure": "a calculated one from the Alexandria database"}, "values": {"filled_shells": {"Rb 4p": {"electrons_per_atom": 6.0, "centre_eV": -11.12, "lower_mark_eV": -11.4, "upper_mark_eV": -11.0}, "Ag 4d": {"electrons_per_atom": 9.8, "centre_eV": -3.77, "lower_mark_eV": -4.6, "upper_mark_eV": -1.8}, "Th 6d": {"electrons_per_atom": 2.3, "centre_eV": null, "lower_mark_eV": null, "upper_mark_eV": -1.5}, "Th 5f": {"electrons_per_atom": 0.6, "centre_eV": -1.45, "lower_mark_eV": -3.3, "upper_mark_eV": -0.7}, "Se 4p": {"electrons_per_atom": 4.8, "centre_eV": -2.3, "lower_mark_eV": -4.3, "upper_mark_eV": -0.8}}, "shares_within_0.3_eV_of_the_valence_band_top_percent": {"Se 4p": 70, "Ag 4d": 22, "Th 6d": 4, "Th 5f": 3, "the rest": 2}, "shares_within_0.3_eV_of_the_conduction_band_bottom_percent": {"Th 6d": 68, "Se 4p": 9, "Th 5f": 6, "Ag 4d": 1, "the rest": 16}, "shares_of_the_highest_filled_state_percent": {"Se 4p": 73, "Ag 4d": 21, "Th 5f": 5, "the rest": 1}, "shares_of_the_lowest_empty_state_percent": {"Th 6d": 67, "Se 4p": 9, "Ag 4d": 1, "the rest": 24}}, "ground_state": {"method": "r²SCAN+rVV10", "program": "our DFT code", "energy_above_hull_meV_per_atom": 0, "magnetic_order": "none"}, "notes_on_the_results": {"notes": ["Part of Th 6d lies far down, among the s bands, which pull its lower mark down to −11.7 eV, and can pull its centre too, which comes out at −3.70 eV, so neither is given as a value.", "The highest energy at which Rb 4p holds most of the states is −10.91 eV, and the next band begins 6.05 eV above that."]}, "run_times": {"this_property": ["Our DFT code, r²SCAN+rVV10 single point with density of states (9 atoms, 144 k-points, 1,568-point k-mesh for the density of states): 70 s on 16 vCPUs (Intel Xeon)."]}}